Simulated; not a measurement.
{"material": "amorphous LaAlO₃", "defect": "Ge in place of Al", "method": "These results are calculated by density functional theory, in the hybrid HSE06 unless a key names another functional. The film is modelled by 6 periodic cells, with no surface, which were chosen from 8 for a low energy and a wide gap. First the learned potential PET-MAD-S 1.6 quenched them from the melt at about 60 K/ps, with springs to keep hot anions from pairing. r²SCAN then aged each by keeping whichever of over 100 local disturbances lowered it, and r²SCAN+rVV10 relaxed it to zero stress. Plain r²SCAN then relaxed its atoms once more. Each site is a random Al atom of a cell. The film only relaxes about the defect, and isn't melted or annealed with it, so an impurity that was there during growth may be bonded otherwise. Our plane-wave PAW DFT code relaxed each charge at fixed volume and spin, first in r²SCAN (500 eV) from distorted starts and from the neighbouring charges' structures, and then in HSE06 (450 eV) from the best of those, at the k-point (¼, ¼, ¼), with Γ too for the band edges. Spin–orbit coupling and zero-point motion are left out. Charged cells have Kumagai and Oba's correction, and vertical levels that of Gake et al., both in our own code, with the film's dielectric constants from perturbation theory in r²SCAN, at Γ in one to three of its cells.", "known_error": "In our tests, mostly on vacancies, H and main-group guests in oxides and nitrides, a site's thermodynamic level in HSE06 moved by 0.05 eV in VASP at the same structures (root mean square), by 0.2 in a cell four times as large, and by 0.2 with 60% more starts, which moved a mean of six sites by 0.1. Most hardly moved, and a few by 1 eV or more. Those starts moved HSE06's vertical levels by 0.4 eV, and formation energies in both HSE06 and r²SCAN by 0.2, apart from two sites in Si₃N₄. Where we compared them, HSE06's gaps of such cells lay from about 1.5 eV under measured ones (SiO₂ and AlN) to about 1 over (Nb₂O₅), so whether a level near an edge is in a real film's gap isn't settled.", "check_against_measurements": "In HSE06, eleven vertical levels in amorphous oxides were 0.9 eV from measured absorption, photoemission and detrapping energies (root mean square), which misses our bar of 0.6, though an absorption also has the attraction that these leave out. The error in a change was 1.2 eV, against 2.1 for predicting none. HSE06's thermodynamic levels in two silicate glasses failed against redox potentials in melts: under 80% of pairs were in order, and changes were worse than predicting none. A melt compensates each charge and these cells don't, and the errors follow the defect's charge, by about 1 eV for each unit.", "definitions": "A level is the Fermi level at which two relaxed charges are equal in energy, whatever barrier lies between them. A vertical level keeps the atoms of its first charge, and has no attraction between electron and hole. Each method's edges are its own highest filled and lowest empty levels of the same cell with nothing added. They can be tail states, and they and the film's own traps can lie on the miscoordinated atoms that a fast quench leaves. U is the level at which a charge gains an electron less that at which it loses one. It is given only at sites where every carrier is on or beside the defect, and the spin on the Ge changes in both steps with no bond between anions made or broken, so its mean needn't be the difference of the mean levels. A carrier counts as spread if under about half of it lies in a sphere of 15 atoms' volume. So small a cell can't hold a shallow, hydrogen-like state. A state with no unpaired electron is spin-restricted. Each method has its own state of each charge, which is the lowest that it found, except that one with a spread carrier has to be 0.7 eV lower to count, and one with a carrier trapped elsewhere 0.5 eV. Charges that weren't tried can be lower, as the film itself can trap further carriers. A bond is any contact within 0.45 Å of the covalent radii's sum that no third atom bridges at over 80°. Formation energies have the Fermi level at the method's own valence edge, and exchange atoms with Ge and fcc Al. They leave out what the glass itself gained, where undoing the defect shows a gain. If the Ge held all the change, its formal valence would be the charge plus 3.", "charges_tried": ["+1", "0", "−1"], "sites": 6, "levels": [{"charges": "+1/0", "above_valence_edge_in_hse06_ev": {"mean": 4.43, "standard_deviation": 0.26, "sites": 6}, "below_conduction_edge_in_hse06_ev": {"mean": 0.84, "standard_deviation": 0.28, "sites": 6}, "above_valence_edge_by_site_in_hse06_ev": [4.88, 4.14, 4.43, 4.5, 4.43, 4.21], "above_valence_edge_in_r2scan_ev": {"mean": 3.55, "standard_deviation": 0.28, "sites": 6}}, {"charges": "0/−1", "above_valence_edge_in_hse06_ev": {"mean": 2.78, "standard_deviation": 0.32, "sites": 6}, "below_conduction_edge_in_hse06_ev": {"mean": 2.49, "standard_deviation": 0.31, "sites": 6}, "above_valence_edge_by_site_in_hse06_ev": [3.16, 2.56, 3.04, 2.81, 2.29, 2.82], "above_valence_edge_in_r2scan_ev": {"mean": 1.93, "standard_deviation": 0.3, "sites": 6}}, {"charges": "+1/−1", "above_valence_edge_in_hse06_ev": {"mean": 3.61, "standard_deviation": 0.25, "sites": 6}, "below_conduction_edge_in_hse06_ev": {"mean": 1.66, "standard_deviation": 0.26, "sites": 6}, "above_valence_edge_by_site_in_hse06_ev": [4.02, 3.35, 3.73, 3.66, 3.36, 3.52], "above_valence_edge_in_r2scan_ev": {"mean": 2.74, "standard_deviation": 0.23, "sites": 6}}], "vertical_levels": [{"from_charge": "0", "to_charge": "+1", "above_valence_edge_in_hse06_ev": {"mean": 1.78, "standard_deviation": 0.25, "sites": 6}, "below_conduction_edge_in_hse06_ev": {"mean": 3.48, "standard_deviation": 0.24, "sites": 6}, "above_valence_edge_by_site_in_hse06_ev": [2.04, 1.79, 1.99, 1.75, 1.81, 1.33]}, {"from_charge": "0", "to_charge": "−1", "above_valence_edge_in_hse06_ev": {"mean": 4.95, "standard_deviation": 0.23, "sites": 6}, "below_conduction_edge_in_hse06_ev": {"mean": 0.31, "standard_deviation": 0.23, "sites": 6}, "above_valence_edge_by_site_in_hse06_ev": [5.15, 4.95, 5.05, 5.0, 5.08, 4.49]}, {"from_charge": "−1", "to_charge": "0", "above_valence_edge_in_hse06_ev": {"mean": 0.92, "standard_deviation": 0.28, "sites": 6}, "below_conduction_edge_in_hse06_ev": {"mean": 4.34, "standard_deviation": 0.29, "sites": 6}, "above_valence_edge_by_site_in_hse06_ev": [1.03, 0.65, 1.1, 0.9, 0.56, 1.29]}], "u_by_charge_in_hse06_ev": {"0": {"mean": -1.65, "standard_deviation": 0.28, "sites": 6}}, "states_in_hse06": [{"charge": "+1", "sites_where_it_is_the_lowest_of_the_charges_tried_somewhere_in_the_gap": 6, "sites_by_unpaired_electrons": {"0": 6}, "bonds_of_the_added_Ge": {"O": {"mean_number": 4.2, "mean_length_angstrom": 1.76}}, "formation_energy_in_r2scan_ev": {"mean": 1.95, "standard_deviation": 0.24, "sites": 6}}, {"charge": "0", "sites_by_where_its_carriers_lie": {"on or beside the defect": 6}, "sites_where_it_is_the_lowest_of_the_charges_tried_somewhere_in_the_gap": 0, "sites_by_unpaired_electrons": {"1": 6}, "sites_by_element_with_most_spin": {"Ge": 6}, "spin_on_the_added_Ge_where_the_state_has_unpaired_electrons": {"mean": 0.4, "standard_deviation": 0.03, "sites": 6}, "bonds_of_the_added_Ge": {"O": {"mean_number": 4.0, "mean_length_angstrom": 1.86}}, "formation_energy_in_r2scan_ev": {"mean": 5.5, "standard_deviation": 0.09, "sites": 6}}, {"charge": "−1", "sites_by_where_its_carriers_lie": {"on or beside the defect": 6}, "sites_where_it_is_the_lowest_of_the_charges_tried_somewhere_in_the_gap": 6, "sites_by_unpaired_electrons": {"0": 6}, "bonds_of_the_added_Ge": {"O": {"mean_number": 3.2, "mean_length_angstrom": 1.88}, "La": {"mean_number": 1.0, "mean_length_angstrom": 3.18}}, "formation_energy_in_r2scan_ev": {"mean": 7.43, "standard_deviation": 0.28, "sites": 6}}], "film": {"cells": 6, "atoms_in_a_cell": {"Al": 21, "La": 21, "O": 63}, "atoms_of_all_its_cells_by_number_of_bonds_in_r2scan": {"Al": {"4": 109, "5": 17}, "La": {"5": 3, "6": 33, "7": 62, "8": 23, "9": 5}, "O": {"3": 127, "4": 239, "5": 12}}, "density_in_r2scan_rvv10_g_per_cm3": 4.96, "static_dielectric_constant_in_r2scan": 16.1, "electronic_dielectric_constant_in_r2scan": 3.51, "gap_in_hse06_ev": 5.27, "gap_in_r2scan_ev": 4.18, "cells_found_to_trap_one_hole_stably_with_nothing_added_in_hse06": "6 of 6", "level_of_that_hole_above_valence_edge_in_hse06_ev": {"mean": 0.91, "standard_deviation": 0.12, "sites": 6}, "cells_found_to_trap_one_electron_stably_with_nothing_added_in_hse06": "6 of 6", "level_of_that_electron_above_valence_edge_in_hse06_ev": {"mean": 4.81, "standard_deviation": 0.15, "sites": 6}}, "run_times": ["a batch of r²SCAN relaxations in our DFT code, 85 runs (105 atoms): 17 to 1,608 s each on 16 vCPUs (AMD EPYC, Intel Xeon).", "a batch of r²SCAN single points in our DFT code, 6 runs (105 atoms): 11 to 14 s each on 16 vCPUs (AMD EPYC).", "a batch of HSE06 relaxations in our DFT code, 31 runs (105 atoms): 75 to 773 s each on 16 vCPUs (AMD EPYC).", "a batch of HSE06 single points in our DFT code, 12 runs (105 atoms): 31 to 471 s each on 16 vCPUs (AMD EPYC)."]}